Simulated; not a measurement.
{"formula": "C11H15Cl2N2O3Re", "space_group": "P2_1", "property": "relaxed structure and formation energy", "method": {"name": "r²SCAN+rVV10", "program": "dft", "known_error": "On molecular and organic crystals with hydrogen in our tests, none with a Hubbard U, it put 14 formation energies 0.1 eV per atom below their measured enthalpies, and made volumes 5% too small, on average. Its competing phases and elements may have used any of our builds. Put on one zero, their energies agreed within 0.13 meV per atom in nine of ten, but about one magnetic run in fifty ended in another state."}, "notes": ["The values with spin–orbit coupling rest on a further run, with no atom moved. All the others leave it out.", "The hull is built from a list of measured and predicted phases of these elements, in the same method. Most of those were relaxed by a learned potential and then loosely by DFT, which in a few left the potential's cell as it was.", "In our tests the cohesive energies of 22 transition metals missed by 0.4 eV per atom on average, and a compound carries its elements' errors in proportion.", "The formation energy leaves out zero-point energy, which matters with so much hydrogen, and in our tests those of compounds rich in N–H bonds lay 0.06 to 0.19 eV per atom below their measured enthalpies.", "The cohesive energy is relative to free atoms, and not to free molecules.", "An organic compound can lie far above the hull and still keep, since its bonds change only over high barriers.", "The groups are judged by their atoms' distances, and leave out bonds to metals.", "A label such as N1 counts that element's sites, in the structure's order.", "The formation energy is relative to N₂ molecules, H₂ molecules, hcp Re, graphite, O₂ molecules and Cl₂ molecules.", "Our list of phases has no other structure of this formula, so none was compared."], "caution": "Some of these results are doubtful; see the notes after them.", "values": {"formation_energy_eV_per_atom": -0.351, "energy_above_hull_meV_per_atom": 195, "cohesive_energy_eV_per_atom": 4.72, "band_gap_eV": 1.39, "gap_is_direct": true, "least_direct_gap_eV": 1.39, "density_g_per_cm3": 2.27, "volume_Å3_per_atom": 10.34, "magnetic_order": "none", "formation_energy_with_spin_orbit_eV_per_atom": -0.35, "band_gap_with_spin_orbit_eV": 1.4, "least_direct_gap_with_spin_orbit_eV": 1.4, "covalent_groups_of_non_metals_per_formula_unit": {"C11H15N2O2": 1}, "dimensions_of_bonding": 0, "is_polar": true, "nearest_neighbours_Å": {"N–H": 1.03, "H–C": 1.08, "C–O": 1.22, "N–C": 1.35, "Re–O": 1.68, "Re–Cl": 2.33}, "neighbours": {"N1": "1 H at 1.03 Å, 2 C at 1.48 and 1.49 Å (C–N–C 115°) and 1 Re at 2.20 Å", "N2": "2 C at 1.35 Å (120° apart) and 1 Re at 2.12 Å", "H1, H3, H4, H5, H6, H7, H8, H9, H10, H11, H12, H13, H14 and H15": "1 C at 1.08 to 1.10 Å", "H2": "1 N at 1.03 Å, facing 1 O at 1.84 Å (N–H···O 166°)", "Re": "2 O at 1.68 and 2.03 Å, 2 N at 2.12 and 2.20 Å and 2 Cl at 2.33 and 2.37 Å [ReO₂N₂Cl₂ octahedron, uneven bonds, angles 75 to 109°]", "C1": "1 H at 1.09 Å, 1 N at 1.48 Å and 2 C at 1.52 and 1.55 Å", "C2": "1 H at 1.10 Å and 3 C (1 at 1.52, 1 at 1.53 and 1 at 1.55 Å)", "C3, C5 and C11": "1 H at 1.08 Å and 2 C at 1.38 to 1.39 Å (C–C–C 119°)", "C4": "1 N at 1.35 Å and 2 C at 1.39 and 1.49 Å", "C6 and C9": "3 H at 1.09 Å and 1 C at 1.52 to 1.53 Å", "C7": "1 H at 1.08 Å, 1 N at 1.35 Å and 1 C at 1.38 Å (N–C–C 122°)", "C8": "2 O at 1.22 and 1.30 Å (123° apart) and 1 C at 1.52 Å", "C10": "2 H at 1.09 and 1.10 Å (108° apart), 1 N at 1.49 Å and 1 C at 1.49 Å (N–C–C 113°)", "O1": "1 Re at 1.68 Å", "O2": "1 C at 1.22 Å", "O3": "1 C at 1.30 Å and 1 Re at 2.03 Å (C–O–Re 124°)", "Cl1 and Cl2": "1 Re at 2.33 to 2.37 Å"}, "lowest_mixture_of_other_formulas": [{"formula": "NH4Cl", "space_group": "P-43m", "share_of_atoms": 0.353, "formation_energy_eV_per_atom": -0.706, "structure_is_from": "the Materials Project"}, {"formula": "C", "share_of_atoms": 0.301}, {"formula": "H2O", "space_group": "R-3", "share_of_atoms": 0.265, "formation_energy_eV_per_atom": -1.067, "structure_is_from": "the Materials Project"}, {"formula": "Re2C", "space_group": "P6_3/mmc", "share_of_atoms": 0.044, "formation_energy_eV_per_atom": -0.104, "structure_is_from": "the Materials Project"}, {"formula": "CH4", "space_group": "I-43m", "share_of_atoms": 0.037, "formation_energy_eV_per_atom": -0.258, "structure_is_from": "the Materials Project"}], "energy_above_that_mixture_meV_per_atom": 195}, "structure": {"cell": {"a": 6.742, "b": 10.229, "c": 10.815, "beta": 109.52}, "sites": [["N", "2a", 0.0441, -0.004, 0.4232], ["N", "2a", 0.0785, 0.4075, 0.8309], ["H", "2a", 0.1111, 0.5912, 0.422], ["H", "2a", 0.1071, 0.0811, 0.4709], ["H", "2a", 0.133, 0.223, 0.0956], ["H", "2a", 0.1023, 0.8393, 0.5591], ["H", "2a", 0.1351, 0.0825, 0.8057], ["H", "2a", 0.2028, 0.3401, 0.2997], ["H", "2a", 0.2286, 0.6518, 0.0451], ["H", "2a", 0.2333, 0.4985, 0.2436], ["H", "2a", 0.1973, 0.9178, 0.7859], ["H", "2a", 0.2767, 0.0436, 0.6999], ["H", "2a", 0.3033, 0.0197, 0.3602], ["H", "2a", 0.3221, 0.386, 1.0062], ["H", "2a", 0.3108, 0.8728, 0.448], ["H", "2a", 0.3851, 0.4501, 0.4036], ["H", "2a", 0.3799, 0.745, 0.2709], ["Re", "2a", 0.2226, 0.553, 0.7496], ["C", "2a", 0.0218, 0.4104, 0.4867], ["C", "2a", 0.0585, 0.4955, 0.3774], ["C", "2a", 0.0583, 0.2626, 0.9985], ["C", "2a", 0.1147, 0.8686, 0.2471], ["C", "2a", 0.1407, 0.7228, 0.0804], ["C", "2a", 0.1502, 0.0108, 0.7346], ["C", "2a", 0.1647, 0.3536, 0.9505], ["C", "2a", 0.2145, 0.3345, 0.5682], ["C", "2a", 0.2299, 0.4422, 0.3286], ["C", "2a", 0.2074, 0.9384, 0.3748], ["C", "2a", 0.2263, 0.7743, 0.2056], ["O", "2a", 0.0634, 0.671, 0.7693], ["O", "2a", 0.2646, 0.2287, 0.5353], ["O", "2a", 0.3238, 0.3936, 0.6764], ["Cl", "2a", 0.4114, 0.6808, 0.6433], ["Cl", "2a", 0.4687, 0.0527, 0.0696]], "relaxed_in": "r²SCAN+rVV10", "before_relaxation": {"source": "a measured one from the Crystallography Open Database", "space_group": "P2_1", "cell": {"a": 6.754, "b": 10.797, "c": 10.748, "beta": 107.85}, "sites": [["N", "2a", 0.0469, 0, 0.4262], ["N", "2a", 0.072, 0.4036, 0.8189], ["H", "2a", 0.0944, 0.5702, 0.4023], ["H", "2a", 0.0965, 0.0707, 0.471], ["H", "2a", 0.121, 0.217, 0.0574], ["H", "2a", 0.126, 0.8582, 0.544], ["H", "2a", 0.1465, 0.0521, 0.8061], ["H", "2a", 0.158, 0.3509, 0.2777], ["H", "2a", 0.213, 0.6699, 0.0603], ["H", "2a", 0.2214, 0.4835, 0.2441], ["H", "2a", 0.2207, 0.9249, 0.7659], ["H", "2a", 0.2569, 0.0473, 0.6974], ["H", "2a", 0.2887, 0.0175, 0.3517], ["H", "2a", 0.3005, 0.3631, 0.9832], ["H", "2a", 0.3045, 0.8976, 0.4364], ["H", "2a", 0.3346, 0.424, 0.3804], ["H", "2a", 0.3598, 0.7619, 0.261], ["Re", "2a", 0.2186, 0.5465, 0.7414], ["C", "2a", 0.0077, 0.4104, 0.4829], ["C", "2a", 0.0441, 0.4881, 0.368], ["C", "2a", 0.058, 0.257, 0.9785], ["C", "2a", 0.1197, 0.8757, 0.2509], ["C", "2a", 0.138, 0.728, 0.0916], ["C", "2a", 0.164, 0.0046, 0.7347], ["C", "2a", 0.165, 0.3438, 0.9348], ["C", "2a", 0.2005, 0.3389, 0.561], ["C", "2a", 0.204, 0.4315, 0.3125], ["C", "2a", 0.2094, 0.9493, 0.3711], ["C", "2a", 0.227, 0.7847, 0.2094], ["O", "2a", 0.0686, 0.6543, 0.7816], ["O", "2a", 0.2379, 0.2361, 0.5312], ["O", "2a", 0.315, 0.3969, 0.6631], ["Cl", "2a", 0.3887, 0.6722, 0.6287], ["Cl", "2a", 0.4759, 0.044, 0.0851]]}}, "measured": ["Measured at an unlisted temperature: a = 6.754 Å, b = 10.797 Å, c = 10.748 Å and β = 107.85° (Inorganic Chemistry, 2008; COD 4305829). The relaxed volume is 5.8% smaller. In the measured cell, the relaxed fractional coordinates put every atom but H within 0.23 Å of its measured place, and every H within 0.45 Å. A measured place of H is often rough, above all where it was found with X-rays, which hardly see H and put it too near the atom that it is bonded to. One C atom's nearest N in the measured crystal lies at 1.32 Å, and in the relaxed one those two lie 1.35 Å apart. Either the calculation or the measurement may be at fault, since published coordinates are often much less sure than the cell."], "notes_on_the_results": {"notes": ["DFT reaches this structure both by itself and after a learned potential has taken the relaxation's first steps. No distortion of lower symmetry was looked for, except any that an order of spins or orbitals brings, so the crystal may be unstable against one.", "Its volume ends 6% smaller than in the measured structure from which it began. The calculation leaves out thermal and zero-point expansion.", "The strongest bonds, judged by their lengths, form separate ReC₁₁O₃N₂H₁₅Cl₂ groups, and the shortest contact between those is H–O at 1.84 Å. Between atoms other than H it is N–O at 2.85 Å.", "No moments survive from a start with parallel spins.", "The band gap is direct, at the zone-boundary point k = (0.5, 0, −0.5). The valence bands are as high at the zone-boundary point k = (0, 0, 0.5), to within 0.01 eV. Here k is in the reciprocal axes of the conventional cell.", "In our tests on crystals of molecules, so narrow a gap in r²SCAN+rVV10 was typically 25 to 40% narrower than HSE06's."]}, "run_times": {"relaxation_and_ground_state": ["The learned potential PET-MAD, first guess at the structure, which DFT may not use (68 atoms): 42 s on 4 vCPUs (Intel Xeon).", "r²SCAN+rVV10 single point, 3 runs (68 atoms): from 13 s (12 k-points) to 40 s (20 k-points, spin-polarised) on 16 vCPUs (Intel Xeon), summing to 89 s.", "r²SCAN+rVV10 relaxation, 4 runs (68 atoms): from 22 s (60 k-points, 2 steps) to 45 s (12 k-points, 13 steps) on 16 vCPUs, summing to 2.5 min.", "r²SCAN+rVV10 single point with band energies, 2 runs (68 atoms, 20 k-points): 31 s (bands at 17 k-points) and 45 s (bands at 48 k-points) on 16 vCPUs (Intel Xeon).", "r²SCAN+rVV10+SOC single point with band energies (68 atoms, 12 k-points, bands at 12 k-points): 25 s on 16 vCPUs (AMD EPYC).", "Together these used 93 vCPU-minutes."]}}